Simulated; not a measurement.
{"material": "amorphous SiO₂/largely crystalline HfO₂ with an oxide layer of 75% Nb and 25% Th", "family": "dipole layers between amorphous silica and largely crystalline hafnia", "design": {"dopant": "Nb", "codopant": "Th", "share": 25}, "added_cations_1e14_per_cm2": {"Nb": 5.44, "Th": 1.81}, "method": "Learned potentials made this structure. NEP89 quenched the two films, and PET-MAD relaxed them, and then, with every mass set to 25 u, melted the middle of the stack at 5000 K, held it at 3200 K for 4.5 ps, cooled it to 1400 K in 9 ps and then to 100 K, and relaxed it. r²SCAN at 500 eV (PAW, Γ point, dipole correction) then relaxed it for up to 12 steps, towards 0.12 eV/Å. Atoms tagged 0 stayed where the potentials put them, and those tagged 2 moved as one body. The undoped stacks' and crystalline oxides' values were calculated beforehand in the DFT code, with the same PAW files. A threshold shift is the vacuum step of a blank, which is the same stack with a layer of HfO₂, less this stack's.", "check_against_measurements": "This method missed its check: for six elements, differences between mean shifts were 0.32 V off, where 0.25 was allowed and predicting no change gives 0.44. That supports a large change's direction, and not its size. The other quantities are unchecked. No measured shift was compared for Nb. No measured shift was compared for Th.", "limits": "There is no silicon channel, gate metal or fixed charge, and the layer was put at the interface by hand. The potentials have no explicit long-range electrostatics. PET-MAD's energies favour large dipoles more than r²SCAN's do, so it probably exaggerates differences between layers. The slab's free faces can set its gap. The melt's height is fixed by an assumed volume for each oxide, which the added thickness mostly repeats.", "note": "This is one small glass. Its step scatters from glass to glass by 0.6 to 1.2 V, depending on the layer, so only the mean of many is a prediction. A state's shares are as the DFT code divides it among the atoms, and another division would give other shares.", "zero_of_the_shifts": "The blank only adds HfO₂ to HfO₂, which should shift nothing, yet its vacuum step lies 0.26 ± 0.05 V from that of the stack with no layer, for an unknown cause. So the zero of these shifts is unsure by about that much, and those from the blank were mostly more negative than the measured ones. This layer's mean shift is negative from the blank and positive from the stack with no layer, so the calculation doesn't show which way it moves a threshold.", "threshold_shift_of_all_cells_V": {"mean": -0.131, "standard_error": 0.058, "cells": 126, "mean_from_the_stack_with_no_layer": 0.15}, "r2SCAN": {"vacuum_step_hafnia_less_silica_eV": -0.488, "slab_gap_eV": 3.291, "highest_filled_state_shares": {"O": 0.94, "Si": 0.0, "Hf": 0.05, "Nb": 0.0, "Th": 0.0}, "lowest_empty_state_shares": {"O": 0.32, "Si": 0.0, "Hf": 0.04, "Nb": 0.63, "Th": 0.0}, "threshold_shift_V": -0.26, "largest_force_left_eV_per_angstrom": 0.088, "dopants": {"Nb": {"effective_coordination_number": 4.38, "oxygen_bond_angstrom": 1.904, "share_of_its_oxygens_on_Si": 0.12, "share_of_its_oxygens_on_Hf": 0.58}, "Th": {"effective_coordination_number": 4.7, "oxygen_bond_angstrom": 2.277, "share_of_its_oxygens_on_Si": 0.33, "share_of_its_oxygens_on_Hf": 0.22}}, "Si_O_Si_bridges": 44, "oxygens_on_one_Si": 7, "O_O_bonds": 0}, "structure_from_the_learned_potentials": {"cell_angstrom": [10.5, 10.5, 30.0], "elements": "O Si Si O Si Si O O O O O O O O Si Si O Si O O Si O Si O O O O O O O O O Si Si Si Si O Si O O O O O O O O O Si Si Si O O Si O Si Si Si O O Si O Si O O O O O O O O Si O O O O Hf O Hf Hf O O Hf O O Hf O O O O O O O O O Hf O O O O Hf Hf O Hf Hf Hf O O Hf O Hf O O Hf Hf Hf O Hf O Hf Hf O Hf O O O O O O O O O O O O Hf O O Hf O O Hf Hf O O O O O O Nb Nb O Nb O Th O O O O Nb Nb O O O Th O O O O O O Nb", "tags": "001111010100100111101010100001111000001110011111100001000101111000001001212112212111211222221112121212211222212222211212111111122121111222211212111111111111111111111111111", "positions_angstrom": [[3.792, 8.636, 7.801], [7.759, 6.128, 6.068], [9.744, 1.02, 9.477], [9.368, 10.016, 8.987], [10.389, 8.756, 8.975], [1.432, 10.187, 10.944], [2.529, 9.743, 5.872], [4.279, 4.882, 9.989], [0.84, 8.974, 7.675], [9.61, 7.39, 9.012], [9.82, 1.981, 8.204], [0.315, 0.647, 6.184], [4.891, 9.985, 12.461], [5.934, 2.507, 5.778], [5.158, 8.145, 8.542], [8.504, 8.409, 12.763], [6.093, 6.691, 18.831], [3.162, 1.249, 9.226], [9.94, 8.847, 13.384], [5.305, 6.587, 8.16], [0.786, 9.628, 13.85], [7.894, 6.068, 7.679], [8.111, 5.52, 11.427], [7.062, 10.428, 5.732], [6.338, 3.136, 9.732], [6.581, 5.103, 5.62], [7.075, 1.338, 7.93], [5.059, 8.904, 5.495], [7.426, 7.683, 5.659], [5.062, 8.533, 10.099], [1.01, 2.957, 13.699], [8.068, 9.639, 11.756], [7.552, 0.613, 11.362], [0.003, 4.905, 6.207], [1.467, 10.311, 6.957], [2.9, 5.617, 6.001], [6.392, 8.9, 7.8], [5.436, 4.038, 6.085], [7.852, 1.784, 17.365], [6.599, 5.63, 10.807], [0.668, 0.946, 10.275], [0.161, 3.307, 6.054], [8.515, 2.015, 5.881], [7.145, 1.576, 12.609], [1.404, 10.364, 12.514], [0.569, 0.334, 14.922], [2.899, 2.47, 10.201], [6.824, 3.184, 12.994], [6.086, 1.647, 9.141], [7.073, 1.446, 6.311], [10.377, 5.223, 7.806], [4.625, 1.343, 8.509], [3.629, 8.592, 6.165], [8.971, 5.125, 10.086], [6.535, 8.962, 6.161], [9.963, 1.967, 6.584], [4.356, 5.309, 8.425], [6.307, 0.564, 10.32], [9.2, 5.596, 5.486], [5.685, 4.318, 10.628], [3.051, 10.351, 10.368], [4.182, 9.223, 11.283], [0.799, 8.842, 10.332], [1.372, 5.433, 5.533], [4.016, 4.548, 5.414], [2.956, 5.472, 7.627], [5.168, 4.098, 7.701], [2.117, 0.875, 8.03], [3.8, 5.521, 12.717], [3.246, 7.139, 5.593], [9.157, 5.873, 8.659], [8.686, 1.482, 10.584], [4.178, 7.419, 24.586], [9.614, 6.764, 18.837], [0.68, 10.233, 24.541], [4.426, 8.052, 19.286], [4.056, 9.029, 20.986], [0.68, 3.614, 23.051], [4.18, 8.865, 23.064], [4.965, 4.416, 18.736], [5.932, 5.028, 22.569], [2.658, 5.041, 20.476], [4.15, 6.394, 20.493], [5.842, 9.356, 18.625], [4.179, 3.613, 23.053], [2.641, 9.05, 18.94], [9.622, 3.921, 18.951], [5.931, 10.278, 22.579], [0.679, 4.979, 24.526], [7.677, 10.233, 24.54], [7.682, 4.98, 24.526], [2.43, 5.027, 22.57], [7.693, 8.072, 17.073], [1.867, 8.508, 14.274], [9.27, 10.348, 20.475], [7.677, 2.175, 24.582], [7.98, 4.263, 12.499], [7.677, 7.42, 24.585], [3.857, 6.876, 17.548], [5.928, 6.275, 24.156], [7.873, 7.78, 19.057], [4.177, 2.173, 24.584], [0.68, 8.867, 23.066], [5.982, 1.722, 20.742], [6.267, 0.545, 17.637], [2.43, 2.498, 22.769], [9.43, 7.752, 22.774], [7.679, 8.866, 23.065], [9.428, 10.279, 22.584], [5.937, 5.156, 20.407], [5.928, 7.752, 22.773], [2.428, 10.28, 22.582], [9.428, 6.274, 24.156], [9.428, 1.032, 24.165], [2.429, 6.275, 24.156], [0.717, 9.147, 20.858], [9.755, 5.388, 20.348], [0.679, 2.175, 24.581], [3.836, 2.82, 17.797], [5.928, 1.028, 24.163], [2.267, 2.594, 16.234], [6.486, 8.345, 15.607], [3.077, 8.146, 11.752], [4.122, 1.118, 20.985], [4.644, 1.276, 16.62], [2.262, 3.976, 18.764], [7.117, 3.496, 20.865], [9.428, 2.5, 22.771], [4.183, 10.231, 24.538], [0.776, 3.873, 20.883], [4.18, 4.979, 24.526], [1.3, 7.985, 17.023], [7.847, 6.05, 20.47], [2.483, 1.476, 18.879], [2.622, 10.481, 20.494], [9.43, 5.027, 22.569], [5.927, 2.5, 22.77], [7.678, 3.614, 23.052], [2.43, 7.753, 22.774], [4.262, 3.82, 21.026], [0.711, 8.118, 18.994], [2.429, 1.03, 24.164], [7.955, 8.814, 20.867], [0.679, 7.419, 24.585], [9.557, 9.314, 18.799], [5.744, 6.486, 15.598], [0.029, 2.051, 17.59], [7.366, 4.615, 17.193], [0.749, 2.236, 15.355], [2.525, 6.776, 13.057], [6.335, 2.942, 14.469], [8.756, 3.327, 17.282], [2.715, 6.286, 14.976], [5.074, 0.92, 14.378], [5.414, 1.949, 18.84], [4.493, 4.126, 16.337], [0.448, 1.198, 20.403], [9.673, 3.411, 15.658], [5.561, 5.39, 17.08], [2.899, 7.727, 16.112], [4.346, 8.905, 15.601], [7.406, 8.259, 13.895], [5.473, 3.586, 12.06], [2.685, 3.565, 12.235], [8.601, 6.953, 11.994], [1.128, 6.416, 20.187], [6.634, 10.396, 15.725], [3.515, 2.045, 13.41], [1.247, 5.701, 12.426], [7.611, 0.839, 20.009], [0.896, 2.542, 19.171]]}, "structure_after_r2SCAN": {"cell_angstrom": [10.5, 10.5, 30.0], "elements": "O Si Si O Si Si O O O O O O O O Si Si O Si O O Si O Si O O O O O O O O O Si Si Si Si O Si O O O O O O O O O Si Si Si O O Si O Si Si Si O O Si O Si O O O O O O O O Si O O O O Hf O Hf Hf O O Hf O O Hf O O O O O O O O O Hf O O O O Hf Hf O Hf Hf Hf O O Hf O Hf O O Hf Hf Hf O Hf O Hf Hf O Hf O O O O O O O O O O O O Hf O O Hf O O Hf Hf O O O O O O Nb Nb O Nb O Th O O O O Nb Nb O O O Th O O O O O O Nb", "tags": "001111010100100111101010100001111000001110011111100001000101111000001001212112212111211222221112121212211222212222211212111111122121111222211212111111111111111111111111111", "positions_angstrom": [[3.792, 8.636, 7.801], [7.759, 6.128, 6.068], [9.73, 1.002, 9.468], [9.354, 10.006, 8.962], [10.381, 8.752, 8.964], [1.417, 10.16, 10.937], [2.529, 9.743, 5.872], [4.262, 4.869, 9.98], [0.84, 8.974, 7.675], [9.598, 7.39, 8.995], [9.82, 1.981, 8.204], [0.315, 0.647, 6.184], [4.872, 9.963, 12.466], [5.934, 2.507, 5.778], [5.158, 8.145, 8.542], [8.362, 8.361, 12.751], [5.773, 6.47, 18.733], [3.162, 1.242, 9.227], [9.786, 8.788, 13.384], [5.305, 6.587, 8.16], [0.647, 9.545, 13.813], [7.894, 6.068, 7.679], [8.08, 5.495, 11.405], [7.062, 10.428, 5.732], [6.324, 3.134, 9.733], [6.581, 5.103, 5.62], [7.075, 1.338, 7.93], [5.059, 8.904, 5.495], [7.426, 7.683, 5.659], [5.055, 8.531, 10.098], [0.854, 2.833, 13.62], [7.981, 9.605, 11.74], [7.523, 0.592, 11.353], [0.003, 4.905, 6.207], [1.467, 10.311, 6.957], [2.9, 5.617, 6.001], [6.392, 8.9, 7.8], [5.436, 4.038, 6.085], [7.543, 1.726, 17.232], [6.571, 5.608, 10.794], [0.652, 0.916, 10.262], [0.161, 3.307, 6.054], [8.515, 2.015, 5.881], [7.152, 1.564, 12.598], [1.298, 10.302, 12.504], [0.39, 0.23, 14.886], [2.884, 2.458, 10.191], [6.823, 3.168, 12.983], [6.08, 1.65, 9.14], [7.073, 1.446, 6.311], [10.377, 5.223, 7.806], [4.625, 1.343, 8.509], [3.629, 8.592, 6.165], [8.959, 5.111, 10.072], [6.535, 8.962, 6.161], [9.963, 1.967, 6.584], [4.356, 5.309, 8.425], [6.281, 0.563, 10.314], [9.2, 5.596, 5.486], [5.651, 4.297, 10.642], [3.038, 10.342, 10.38], [4.164, 9.196, 11.291], [0.792, 8.82, 10.313], [1.372, 5.433, 5.533], [4.016, 4.548, 5.414], [2.956, 5.472, 7.627], [5.168, 4.098, 7.701], [2.117, 0.875, 8.03], [3.712, 5.473, 12.687], [3.246, 7.139, 5.593], [9.157, 5.873, 8.659], [8.668, 1.452, 10.574], [3.847, 7.231, 24.458], [9.314, 6.58, 18.727], [0.35, 10.045, 24.413], [4.125, 7.846, 19.172], [3.76, 8.851, 20.854], [0.349, 3.425, 22.923], [3.85, 8.677, 22.936], [4.717, 4.186, 18.594], [5.601, 4.84, 22.442], [2.342, 4.86, 20.36], [3.845, 6.191, 20.364], [5.604, 9.089, 18.505], [3.848, 3.424, 22.926], [2.349, 8.852, 18.815], [9.337, 3.77, 18.78], [5.601, 10.09, 22.452], [0.348, 4.791, 24.398], [7.347, 10.045, 24.413], [7.351, 4.792, 24.398], [2.099, 4.839, 22.442], [7.413, 7.717, 16.941], [1.723, 8.417, 14.212], [8.936, 10.143, 20.32], [7.346, 1.987, 24.454], [7.973, 4.24, 12.474], [7.346, 7.232, 24.457], [3.544, 6.631, 17.47], [5.598, 6.087, 24.028], [7.54, 7.552, 18.942], [3.847, 1.985, 24.456], [0.349, 8.679, 22.939], [5.643, 1.454, 20.685], [6.076, 0.377, 17.677], [2.1, 2.31, 22.641], [9.099, 7.564, 22.647], [7.349, 8.678, 22.937], [9.098, 10.091, 22.457], [5.625, 4.924, 20.28], [5.598, 7.564, 22.646], [2.098, 10.091, 22.454], [9.098, 6.086, 24.028], [9.097, 0.844, 24.038], [2.098, 6.087, 24.028], [0.389, 8.994, 20.706], [9.454, 5.199, 20.213], [0.349, 1.987, 24.453], [3.58, 2.641, 17.701], [5.598, 0.84, 24.035], [2.044, 2.451, 16.154], [6.23, 8.18, 15.527], [3.055, 8.12, 11.735], [3.772, 0.934, 20.948], [4.482, 1.149, 16.552], [1.972, 3.79, 18.646], [6.788, 3.244, 20.747], [9.098, 2.312, 22.643], [3.853, 10.043, 24.41], [0.455, 3.688, 20.748], [3.85, 4.791, 24.399], [1.0, 7.808, 16.904], [7.539, 5.828, 20.333], [2.164, 1.285, 18.793], [2.316, 10.283, 20.367], [9.1, 4.839, 22.441], [5.597, 2.312, 22.642], [7.348, 3.426, 22.924], [2.099, 7.565, 22.646], [3.931, 3.631, 20.896], [0.39, 7.934, 18.855], [2.099, 0.842, 24.036], [7.632, 8.62, 20.749], [0.349, 7.231, 24.457], [9.218, 9.122, 18.653], [5.388, 6.339, 15.446], [-0.242, 1.928, 17.396], [7.107, 4.552, 17.041], [0.522, 2.127, 15.281], [2.415, 6.708, 12.98], [6.357, 2.929, 14.468], [8.464, 3.252, 17.089], [2.447, 6.136, 14.869], [5.053, 0.936, 14.382], [5.041, 1.69, 18.82], [4.26, 3.93, 16.206], [0.012, 1.061, 20.23], [9.421, 3.305, 15.482], [5.261, 5.256, 16.936], [2.635, 7.556, 16.046], [4.087, 8.722, 15.613], [7.209, 8.17, 13.823], [5.468, 3.563, 12.071], [2.56, 3.506, 12.257], [8.546, 6.932, 11.963], [0.83, 6.242, 20.058], [6.436, 10.197, 15.76], [3.467, 1.991, 13.374], [1.18, 5.628, 12.268], [7.227, 0.569, 19.739], [0.578, 2.374, 19.02]]}, "run_times": ["melt and quench of 2 cells with the learned potential PET-MAD, 64 runs (171 atoms): 2,318 to 5,538 s each on 4 vCPUs (AMD EPYC, Intel Xeon).", "r²SCAN relaxation, 128 runs (171 atoms): 137 to 704 s each on 16 vCPUs (AMD EPYC, Intel Xeon).", "HSE06 single point, 4 runs (171 atoms): 494 to 1,164 s each on 16 vCPUs (AMD EPYC, Intel Xeon)."]}